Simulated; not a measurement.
{"formula": "MgSnF6", "space_group": "R-3", "property": "lattice thermal conductivity", "of": {"temperature_K": 600}, "method": {"name": "the phonons' Boltzmann equation with three-phonon, four-phonon and isotope scattering, and wave-like tunnelling between branches, on forces from r²SCAN", "program": "The DFT code, phono3py 4.13 and FourPhonon 1.3, with our own scripts for the force constants", "known_error": "In our test of r²SCAN near 300 K on 7 crystals with such strongly damped phonons, it was typically a factor of 1.4 from the measured value, and mostly too low."}, "notes": ["The crystal is taken as perfectly ordered, and any mixing of its elements on one kind of site, as in a solid solution, would usually lower the conductivity, and greatly if their masses differ widely.", "The conductivity is a mean over directions, for the perfect lattice as it is at 0 K, whether or not that survives to this temperature.", "The force constants were fitted to the forces in 170 randomly displaced supercells, with Born charges found by perturbation theory with r²SCAN.", "The strongest bonds set the cubic forces' share, which says little of a loosely held atom.", "The carriers' medians are weighted by the heat that each mode carries, and that of the free path needn't be the product of the other two. These medians follow whichever modes still carry the heat, so more scattering can raise them.", "Branches are counted from the lowest at each wavevector.", "The phonons' mesh has 1,089 wavevectors, and a listed mode's share of the heat is that of all its equivalent wavevectors together. The modes nearest Γ also stand for the longer waves that the mesh misses, so their shares, and those of the lowest frequencies, depend on the mesh. The four-phonon rates are sampled at random, so the lifetime and share of a mode that is scattered mostly that way can be far off.", "Tunnelling between branches is in the conductivity, and is left out of the shares of the heat and of the medians.", "The grains' walls are taken to scatter every phonon. The values by axis within one grain have the bulk crystal's tunnelling.", "Wavevectors q are in the reciprocal axes of the conventional cell.", "The values leave out spin–orbit coupling.", "The remaining notes are on the crystal's structure and ground state.", "The gap of a halide in r²SCAN is typically 25 to 35% too narrow, by our tests."], "caution": "Some of these results are doubtful; see the notes after them.", "structure": {"cell": {"a": 5.194, "c": 13.744}, "sites": [["Mg", "3a", 0, 0, 0], ["Sn", "3b", 0, 0, 0.5], ["F", "18f", -0.0006, 0.3875, 0.7503]], "relaxed_in": "r²SCAN", "starting_structure": "a calculated one from the Materials Project"}, "values": {"conductivity_W_per_m_K": 3.0, "conductivity_by_axis_W_per_m_K": {"a": 2.7, "b": 2.7, "c": 3.7}, "isotopically_pure_conductivity_W_per_m_K": 3.0, "conductivity_in_100_nm_grains_W_per_m_K": 2.7, "conductivity_by_axis_within_one_100_nm_grain_W_per_m_K": {"a": 2.5, "b": 2.5, "c": 3.2}, "frequency_below_which_heat_is_carried_in_100_nm_grains_cm-1": {"50%": 73, "90%": 224}, "percent_of_heat_by_the_lowest_three_branches_in_100_nm_grains": 79, "lattice_thermal_diffusivity_mm2_per_s": 1.0, "isochoric_heat_capacity_MJ_per_m3_K": 2.92, "heat_carriers": {"median_free_path_nm": 7.6, "median_speed_km_per_s": 2.7, "median_lifetime_ps": 2.7, "percent_of_heat_capacity_that_carries_half_the_heat": 2.5}, "frequency_below_which_heat_is_carried_cm-1": {"50%": 69, "90%": 214}, "percent_of_heat_by_frequency_cm-1": {"0 to 50": 32, "50 to 100": 46, "100 to 150": 7, "150 to 200": 5, "200 to 250": 4, "250 to 300": 3, "over 300": 4}, "percent_of_heat_by_branch": {"1": 35, "2": 30, "3": 17, "4": 1, "5": 1, "6": 2, "7 to 24": 14}, "modes_that_carry_the_most_heat": [{"branch": 1, "at": "q = (1/11, 0, 0)", "equivalent_wavevectors": 6, "frequency_cm-1": 18, "speed_km_per_s": 3.5, "lifetime_ps": 19, "percent_of_heat": 3.3}, {"branch": 2, "at": "q = (1/11, 0, 0)", "equivalent_wavevectors": 6, "frequency_cm-1": 20, "speed_km_per_s": 3.4, "lifetime_ps": 19, "percent_of_heat": 3.1}, {"branch": 2, "at": "q = (0, 1/11, 1/3)", "equivalent_wavevectors": 6, "frequency_cm-1": 28, "speed_km_per_s": 3.4, "lifetime_ps": 15, "percent_of_heat": 2.5}, {"branch": 3, "at": "q = (1/11, 0, 0)", "equivalent_wavevectors": 6, "frequency_cm-1": 28, "speed_km_per_s": 4.9, "lifetime_ps": 6.3, "percent_of_heat": 2.0}, {"branch": 3, "at": "q = (0, 0, 1/3)", "equivalent_wavevectors": 2, "frequency_cm-1": 38, "speed_km_per_s": 4.6, "lifetime_ps": 13, "percent_of_heat": 1.7}, {"branch": 1, "at": "q = (0, 1/11, 1/3)", "equivalent_wavevectors": 6, "frequency_cm-1": 24, "speed_km_per_s": 2.6, "lifetime_ps": 14, "percent_of_heat": 1.3}, {"branch": 1, "at": "q = (1/11, 0, 1/3)", "equivalent_wavevectors": 6, "frequency_cm-1": 22, "speed_km_per_s": 2.1, "lifetime_ps": 19, "percent_of_heat": 1.2}, {"branch": 2, "at": "q = (2/11, −1/11, 1/3)", "equivalent_wavevectors": 6, "frequency_cm-1": 40, "speed_km_per_s": 3.9, "lifetime_ps": 6.8, "percent_of_heat": 1.1}], "heat_capacity_weighted_anharmonic_linewidth_percent_of_frequency": 5.6, "cubic_forces_at_classical_thermal_displacements_percent_of_harmonic": 27, "four_phonon_percent_of_heat_carrying_phonons_scattering": 21, "tunnelling_percent_of_conductivity": 16}, "ground_state": {"method": "r²SCAN", "program": "dft", "energy_above_hull_meV_per_atom": 0, "magnetic_order": "none"}, "notes_on_the_results": {"notes": ["The conductivity would be 24% higher without four-phonon scattering, and 1% lower in the relaxation-time approximation.", "Our own correction for the longest sound waves, which phono3py's mesh samples poorly, gives 7% of the conductivity.", "Tunnelling isn't calculated again for the mean values without four-phonon scattering, with one isotope of each element and in grains, but is held at 0.49 W/(m K).", "By the fitted force constants, the lowest optical mode at Γ is 111 cm⁻¹, with 100% of its kinetic energy on F; and the lowest mode of the waves that double the cell, at q = (0, 1/2, 1), is 64 cm⁻¹, with 54% of its kinetic energy on Sn and 37% on F.", "At 600 K its phonons are strongly damped. Heat then also shifts their frequencies, which is left out, and can change the value by a third or more.", "A separate calculation of its harmonic spectrum, by frozen waves, found no imaginary mode at its own wavevectors.", "The remaining notes are on the crystal's structure and ground state.", "Learned potentials relaxed some other structures of this formula and put them higher, and DFT didn't calculate them, so one may still be lower."]}, "run_times": {"this_property": ["Drawing of randomly displaced supercells: 2 s on 4 vCPUs (AMD EPYC).", "r²SCAN single point, 174 runs: from 5 s (24 atoms, 9 k-points) to 23 s (40 atoms, 9 k-points) on 4 vCPUs (AMD EPYC), summing to 40 min.", "r²SCAN DFPT permittivity and Born charges with their ground state (8 atoms, 98 k-points, further k-points of its own for the field's response): 6 s on 16 vCPUs (AMD EPYC).", "phono3py and FourPhonon, phonon Boltzmann transport with three-phonon scattering and randomly sampled four-phonon processes, after a fit of force constants to given forces (8 atoms, 1,089 three-phonon q-points): 3.0 min on 16 vCPUs (AMD EPYC).", "Together these used 3.5 vCPU-hours."]}}